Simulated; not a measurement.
{"formula": "SrGa2Se2S2", "space_group": "Cccm", "property": "relaxed structure and formation energy", "method": {"name": "r²SCAN+rVV10", "program": "dft", "known_error": "On compounds with a large volume per atom in our tests, it missed measured formation enthalpies by 0.06 eV per atom and volumes by 1.7% on average. Its competing phases and elements may have used any of our builds. Put on one zero, their energies agreed within 0.13 meV per atom in nine of ten, but about one magnetic run in fifty ended in another state."}, "notes": ["A learned potential took the relaxation's first steps, and DFT finished it. No distortion of lower symmetry was looked for, except any that an order of spins or orbitals brings, so the crystal may be unstable against one.", "The hull is built from a list of measured and predicted phases of these elements, in the same method. Most of those were relaxed by a learned potential and then loosely by DFT, which in a few left the potential's cell as it was.", "Our list of phases has no other structure of this formula, so none was compared.", "The gap in r²SCAN+rVV10 is typically 20 to 30% too narrow, by our tests."], "structure": {"cell": {"a": 6.145, "b": 10.638, "c": 10.711}, "sites": [["Sr", "4a", 0, 0, 0.25], ["Ga", "8l", 0.0061, 0.2637, 0], ["Se", "8k", 0.25, 0.25, 0.3296], ["S", "8l", 0.2292, 0.0873, 0]], "relaxed_in": "r²SCAN+rVV10", "before_relaxation": {"source": "a calculated one, made by putting other elements into a structure from the Materials Project or the Crystallography Open Database and relaxing it with the learned potential PET-OMat", "space_group": "Cccm", "cell": {"a": 6.228, "b": 10.845, "c": 10.9}, "sites": [["Sr", "4a", 0, 0, 0.25], ["Ga", "8l", 0.0063, 0.2646, 0], ["Se", "8k", 0.25, 0.25, 0.3302], ["S", "8l", 0.2263, 0.0892, 0]]}}, "values": {"formation_energy_eV_per_atom": -1.296, "energy_above_hull_meV_per_atom": 15, "cohesive_energy_eV_per_atom": 4.09, "band_gap_eV": 2.57, "gap_is_direct": false, "least_direct_gap_eV": 2.64, "density_g_per_cm3": 4.26, "volume_Å3_per_atom": 25.01, "magnetic_order": "none", "dimensions_of_bonding": 3, "is_polar": false, "nearest_neighbours_Å": {"Ga–S": 2.27, "Ga–Se": 2.41, "Sr–S": 3.16}, "neighbours": {"Sr": "4 S at 3.16 Å and 4 Se at 3.19 Å", "Ga": "2 S at 2.27 and 2.32 Å and 2 Se at 2.41 Å [GaS₂Se₂ tetrahedron, angles 98 to 121°]", "Se": "2 Ga at 2.41 Å (82° apart) and 2 Sr at 3.19 Å", "S": "2 Ga at 2.27 and 2.32 Å (82° apart) and 2 Sr at 3.16 Å"}, "shortest_distances_of_other_pairs_Å": {"Ga–Ga": 3.01, "Sr–Ga": 3.88}, "lowest_mixture_of_other_formulas": [{"formula": "SrGa2S4", "space_group": "Fddd", "share_of_atoms": 0.5, "formation_energy_eV_per_atom": -1.386, "structure_is_from": "the Materials Project"}, {"formula": "SrGa2Se4", "space_group": "Fddd", "share_of_atoms": 0.5, "formation_energy_eV_per_atom": -1.235, "structure_is_from": "OQMD"}], "energy_above_that_mixture_meV_per_atom": 15}, "notes_on_the_results": {"notes": ["Through its 4 Se and 4 S, Sr shares edges with 2 Sr and 4 Ga, and corners with 4 Sr and 8 Ga. Through its 2 Se and 2 S, Ga shares edges with 2 Sr and 2 Ga, and corners with 4 Sr.", "The formation energy is relative to fcc Sr (ferromagnetic in r²SCAN+rVV10, unlike the real metal; the moments lower that metal by about 8 meV per Sr atom), α-Ga, trigonal Se and orthorhombic S₈.", "No moments survive from a start with parallel spins.", "The band gap is indirect, from a point near k = (0, 0.44, 0) to the zone-boundary point k = (0, 1, 0). The least direct gap lies at the zone-boundary point k = (0, 1, 0). Here k is in the reciprocal axes of the conventional cell."]}, "run_times": {"relaxation_and_ground_state": ["The learned potential PET-MAD, first guess at the structure, which DFT may not use (14 atoms): 10 s on 4 vCPUs (Intel Xeon).", "r²SCAN+rVV10 single point, 2 runs (14 atoms): 18 s (32 k-points, spin-polarised) and 28 s (108 k-points) on 4 vCPUs (AMD EPYC).", "r²SCAN+rVV10 relaxation (14 atoms, 32 k-points, 6 steps): 9 s on 16 vCPUs (AMD EPYC).", "r²SCAN+rVV10 single point with band energies (14 atoms, 32 k-points, bands at 55 k-points): 15 s on 16 vCPUs (AMD EPYC).", "r²SCAN+rVV10 single point with band energies (14 atoms, 32 k-points, bands at 11 k-points): 13 s on 4 vCPUs (AMD EPYC).", "Together these used 11 vCPU-minutes."]}}